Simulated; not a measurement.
{"material": "amorphous SiO₂/largely crystalline HfO₂ with an oxide layer of 50% In and 50% Sn", "family": "dipole layers between amorphous silica and largely crystalline hafnia", "design": {"dopant": "Sn", "codopant": "In", "share": 50}, "added_cations_1e14_per_cm2": {"In": 3.63, "Sn": 3.63}, "method": "Learned potentials made this structure. NEP89 quenched the two films, and PET-MAD relaxed them, and then, with every mass set to 25 u, melted the middle of the stack at 5000 K, held it at 3200 K for 4.5 ps, cooled it to 1400 K in 9 ps and then to 100 K, and relaxed it. r²SCAN at 500 eV (PAW, Γ point, dipole correction) then relaxed it for up to 12 steps, towards 0.12 eV/Å. Atoms tagged 0 stayed where the potentials put them, and those tagged 2 moved as one body. The undoped stacks' and crystalline oxides' values were calculated beforehand in the DFT code, with the same PAW files. A threshold shift is the vacuum step of a blank, which is the same stack with a layer of HfO₂, less this stack's.", "check_against_measurements": "This method missed its check: for six elements, differences between mean shifts were 0.32 V off, where 0.25 was allowed and predicting no change gives 0.44. That supports a large change's direction, and not its size. The other quantities are unchecked. No measured shift was compared for In. No measured shift was compared for Sn.", "limits": "There is no silicon channel, gate metal or fixed charge, and the layer was put at the interface by hand. The potentials have no explicit long-range electrostatics. PET-MAD's energies favour large dipoles more than r²SCAN's do, so it probably exaggerates differences between layers. The slab's free faces can set its gap. The melt's height is fixed by an assumed volume for each oxide, which the added thickness mostly repeats.", "note": "This is one small glass. Its step scatters from glass to glass by 0.6 to 1.2 V, depending on the layer, so only the mean of many is a prediction. A state's shares are as the DFT code divides it among the atoms, and another division would give other shares.", "zero_of_the_shifts": "The blank only adds HfO₂ to HfO₂, which should shift nothing, yet its vacuum step lies 0.26 ± 0.05 V from that of the stack with no layer, for an unknown cause. So the zero of these shifts is unsure by about that much, and those from the blank were mostly more negative than the measured ones. This layer's mean shift is negative from the blank and positive from the stack with no layer, so the calculation doesn't show which way it moves a threshold.", "threshold_shift_of_all_cells_V": {"mean": -0.106, "standard_error": 0.069, "cells": 125, "mean_from_the_stack_with_no_layer": 0.149}, "r2SCAN": {"vacuum_step_hafnia_less_silica_eV": -0.539, "slab_gap_eV": 2.298, "highest_filled_state_shares": {"O": 0.95, "Si": 0.0, "Hf": 0.04, "Sn": 0.0, "In": 0.0}, "lowest_empty_state_shares": {"O": 0.57, "Si": 0.03, "Hf": 0.04, "Sn": 0.17, "In": 0.19}, "threshold_shift_V": -1.367, "largest_force_left_eV_per_angstrom": 0.084, "dopants": {"In": {"effective_coordination_number": 5.07, "oxygen_bond_angstrom": 2.16, "share_of_its_oxygens_on_Si": 0.29, "share_of_its_oxygens_on_Hf": 0.71}, "Sn": {"effective_coordination_number": 5.12, "oxygen_bond_angstrom": 2.056, "share_of_its_oxygens_on_Si": 0.37, "share_of_its_oxygens_on_Hf": 0.63}}, "Si_O_Si_bridges": 43, "oxygens_on_one_Si": 11, "O_O_bonds": 0}, "structure_from_the_learned_potentials": {"cell_angstrom": [10.5, 10.5, 29.0], "elements": "O O O O O Si O Si O O O O Si O Si O Si O Si O O O O Si O Si Si Si O Si O O O Si O Si Si O Si Si O O Si O O Si O Si O O O O O O O Si Si O O O O Si O O O O O O Si O O Si O Hf O O O O Hf Hf O O Hf O O Hf O O Hf O Hf O O O O O Hf O Hf O O O O O O O Hf O O O Hf Hf Hf O O Hf O Hf Hf O O O Hf Hf Hf O O O O O O Hf Hf Hf O O Hf O O O O O O Hf O Sn O O O Sn O O O O O In O O O In In In O Sn O Sn", "tags": "0001011101010110011000000001011011100000001011011100110001011111101111011222212112112211212122221211222212212112211212122211112221121112111112121111111111111111111111", "positions_angstrom": [[1.98, 3.914, 7.808], [7.871, 2.614, 7.926], [5.545, 5.747, 6.43], [5.165, 8.459, 10.407], [4.013, 0.08, 5.85], [10.058, 1.149, 10.907], [5.249, 5.237, 10.517], [1.224, 5.673, 11.408], [9.98, 6.447, 5.048], [0.735, 3.829, 15.182], [4.756, 4.007, 8.198], [8.906, 2.074, 14.441], [0.583, 4.335, 8.538], [7.397, 9.535, 9.594], [4.356, 9.764, 11.077], [0.914, 9.46, 8.787], [7.845, 2.907, 6.311], [1.411, 4.964, 12.893], [1.934, 0.081, 9.372], [8.814, 4.104, 5.79], [8.344, 1.584, 5.475], [6.611, 7.559, 8.107], [1.002, 4.284, 5.394], [5.262, 9.753, 6.466], [1.362, 9.98, 6.274], [8.335, 0.04, 5.998], [10.143, 5.045, 5.888], [8.879, 2.945, 12.97], [5.351, 8.254, 5.842], [4.713, 3.124, 13.688], [9.629, 10.076, 11.114], [2.798, 0.661, 8.101], [0.1, 6.82, 11.642], [8.083, 9.579, 11.073], [5.288, 0.498, 10.76], [9.176, 7.733, 5.686], [5.084, 4.227, 6.628], [10.095, 8.07, 6.983], [2.203, 3.553, 6.22], [0.196, 9.522, 7.339], [6.27, 3.27, 6.06], [4.989, 9.603, 8.053], [6.332, 1.606, 11.535], [9.394, 0.018, 7.253], [1.012, 1.148, 10.19], [5.872, 4.059, 9.578], [2.123, 1.965, 5.915], [4.183, 5.464, 11.74], [7.324, 0.196, 12.047], [7.593, 4.29, 9.585], [6.756, 10.362, 6.337], [8.835, 9.25, 5.069], [4.642, 6.514, 12.851], [4.309, 9.499, 12.702], [10.26, 2.956, 8.71], [2.582, 0.539, 6.502], [6.294, 7.138, 6.56], [2.89, 9.875, 10.458], [7.734, 7.048, 5.879], [9.193, 1.424, 17.2], [8.718, 1.728, 10.148], [1.077, 5.234, 14.447], [10.462, 6.424, 14.576], [2.787, 5.983, 11.073], [10.104, 2.105, 12.211], [10.331, 5.324, 7.491], [5.821, 2.674, 10.369], [0.738, 4.877, 10.061], [8.652, 3.035, 9.204], [7.458, 2.663, 12.254], [3.7, 4.014, 5.812], [6.053, 8.79, 9.031], [8.29, 1.919, 20.162], [1.718, 7.293, 22.424], [5.215, 0.61, 23.952], [10.467, 0.924, 22.126], [5.214, 3.418, 23.89], [6.937, 6.823, 18.461], [8.718, 2.043, 22.419], [9.855, 8.064, 15.914], [5.168, 2.266, 20.361], [1.715, 0.611, 23.947], [3.695, 3.509, 19.862], [2.303, 5.699, 15.534], [5.219, 8.671, 23.898], [5.218, 7.294, 22.428], [5.067, 7.644, 20.187], [8.282, 9.496, 16.306], [3.468, 9.959, 23.523], [2.976, 5.027, 18.594], [10.469, 9.961, 23.522], [3.632, 10.444, 18.969], [3.467, 0.925, 22.132], [8.718, 5.858, 23.949], [5.213, 5.857, 23.952], [6.971, 8.702, 21.947], [7.978, 0.777, 18.547], [10.467, 6.177, 22.13], [1.826, 4.274, 17.143], [8.723, 9.792, 19.66], [1.716, 5.857, 23.945], [3.467, 6.178, 22.129], [1.714, 3.418, 23.884], [6.967, 6.178, 22.136], [1.014, 10.111, 19.008], [3.461, 3.447, 21.934], [10.465, 4.707, 23.514], [5.41, 4.771, 17.005], [10.467, 8.698, 21.944], [9.286, 8.659, 14.0], [8.891, 6.113, 18.369], [3.463, 4.707, 23.516], [5.216, 2.043, 22.423], [8.386, 4.562, 19.382], [5.576, 7.219, 16.206], [6.969, 9.96, 23.528], [3.716, 2.624, 17.807], [1.716, 2.042, 22.416], [5.021, 6.212, 18.39], [1.72, 8.669, 23.893], [8.716, 3.419, 23.888], [10.462, 3.448, 21.931], [9.607, 3.065, 16.282], [5.384, 2.74, 16.624], [10.426, 8.678, 19.761], [10.188, 7.694, 17.998], [6.965, 3.452, 21.937], [6.967, 0.928, 22.138], [8.719, 8.67, 23.901], [6.409, 9.814, 18.291], [1.175, 2.361, 17.25], [6.965, 4.708, 23.521], [6.935, 3.422, 19.877], [3.342, 8.697, 19.762], [8.871, 7.246, 20.24], [8.722, 0.612, 23.949], [6.839, 5.574, 15.585], [2.045, 2.324, 20.124], [6.599, 2.321, 18.13], [5.328, 4.817, 19.818], [6.074, 0.931, 15.769], [3.476, 8.701, 21.942], [3.578, 7.635, 18.031], [8.718, 7.297, 22.429], [1.692, 7.683, 20.297], [9.148, 6.748, 12.987], [5.297, 1.748, 12.909], [9.15, 4.517, 13.126], [4.174, 9.521, 15.76], [6.205, 9.168, 16.414], [1.204, 8.642, 15.818], [10.459, 4.757, 17.531], [7.33, 6.467, 13.812], [6.412, 9.415, 14.289], [7.877, 8.087, 11.732], [2.991, 7.797, 16.049], [7.904, 4.009, 16.272], [5.755, 3.877, 14.658], [8.446, 6.57, 16.363], [8.28, 0.019, 14.391], [7.064, 8.457, 19.818], [6.059, 7.904, 12.846], [4.026, 4.019, 12.553], [2.136, 1.146, 18.511], [3.884, 2.198, 14.806], [4.749, 0.273, 14.303]]}, "structure_after_r2SCAN": {"cell_angstrom": [10.5, 10.5, 29.0], "elements": "O O O O O Si O Si O O O O Si O Si O Si O Si O O O O Si O Si Si Si O Si O O O Si O Si Si O Si Si O O Si O O Si O Si O O O O O O O Si Si O O O O Si O O O O O O Si O O Si O Hf O O O O Hf Hf O O Hf O O Hf O O Hf O Hf O O O O O Hf O Hf O O O O O O O Hf O O O Hf Hf Hf O O Hf O Hf Hf O O O Hf Hf Hf O O O O O O Hf Hf Hf O O Hf O O O O O O Hf O Sn O O O Sn O O O O O In O O O In In In O Sn O Sn", "tags": "0001011101010110011000000001011011100000001011011100110001011111101111011222212112112211212122221211222212212112211212122211112221121112111112121111111111111111111111", "positions_angstrom": [[1.98, 3.914, 7.808], [7.871, 2.614, 7.926], [5.545, 5.747, 6.43], [5.15, 8.366, 10.367], [4.013, 0.08, 5.85], [10.046, 1.078, 10.896], [5.234, 5.166, 10.532], [1.174, 5.649, 11.388], [9.98, 6.447, 5.048], [0.592, 3.658, 15.047], [4.756, 4.007, 8.198], [8.755, 2.021, 14.385], [0.583, 4.335, 8.538], [7.4, 9.51, 9.575], [4.34, 9.686, 11.01], [0.914, 9.46, 8.787], [7.845, 2.907, 6.311], [1.364, 4.884, 12.83], [1.93, 0.079, 9.362], [8.814, 4.104, 5.79], [8.344, 1.584, 5.475], [6.611, 7.559, 8.107], [1.002, 4.284, 5.394], [5.262, 9.753, 6.466], [1.362, 9.98, 6.274], [8.335, 0.04, 5.998], [10.143, 5.045, 5.888], [8.816, 2.868, 12.915], [5.351, 8.254, 5.842], [4.66, 2.977, 13.552], [9.627, 10.004, 11.073], [2.798, 0.661, 8.101], [0.066, 6.801, 11.66], [8.084, 9.505, 11.055], [5.319, 0.374, 10.666], [9.176, 7.733, 5.686], [5.084, 4.227, 6.628], [10.095, 8.07, 6.983], [2.203, 3.553, 6.22], [0.196, 9.522, 7.339], [6.27, 3.27, 6.06], [4.989, 9.603, 8.053], [6.316, 1.517, 11.45], [9.394, 0.018, 7.253], [1.014, 1.125, 10.205], [5.868, 4.007, 9.573], [2.123, 1.965, 5.915], [4.103, 5.364, 11.699], [7.319, 0.121, 12.03], [7.581, 4.246, 9.611], [6.756, 10.362, 6.337], [8.835, 9.25, 5.069], [4.497, 6.419, 12.832], [4.213, 9.408, 12.611], [10.26, 2.956, 8.71], [2.582, 0.539, 6.502], [6.294, 7.138, 6.56], [2.881, 9.828, 10.402], [7.734, 7.048, 5.879], [9.032, 1.219, 17.09], [8.731, 1.672, 10.109], [0.97, 5.085, 14.38], [10.392, 6.309, 14.535], [2.735, 5.91, 11.002], [10.055, 2.002, 12.216], [10.331, 5.324, 7.491], [5.794, 2.577, 10.277], [0.661, 4.882, 10.046], [8.656, 3.009, 9.208], [7.41, 2.595, 12.165], [3.7, 4.014, 5.812], [6.052, 8.781, 9.022], [8.025, 1.502, 19.942], [1.431, 6.843, 22.194], [4.929, 0.16, 23.721], [10.181, 0.473, 21.895], [4.928, 2.967, 23.659], [6.655, 6.416, 18.119], [8.432, 1.593, 22.188], [9.752, 7.963, 15.848], [4.917, 1.849, 20.115], [1.429, 0.16, 23.716], [3.459, 3.096, 19.678], [2.208, 5.482, 15.45], [4.933, 8.22, 23.667], [4.932, 6.844, 22.198], [4.799, 7.267, 19.967], [8.115, 9.392, 16.27], [3.182, 9.509, 23.293], [2.786, 4.717, 18.478], [10.183, 9.511, 23.291], [3.403, 10.106, 18.63], [3.181, 0.474, 21.901], [8.432, 5.408, 23.718], [4.926, 5.406, 23.721], [6.685, 8.252, 21.716], [7.754, 0.4, 18.288], [10.181, 5.726, 21.899], [1.762, 3.939, 16.966], [8.515, 9.399, 19.365], [1.43, 5.407, 23.714], [3.181, 5.727, 21.898], [1.427, 2.967, 23.654], [6.68, 5.728, 21.906], [0.923, 9.622, 18.93], [3.174, 2.997, 21.704], [10.178, 4.256, 23.283], [5.176, 4.516, 16.788], [10.181, 8.247, 21.713], [9.156, 8.576, 13.952], [8.662, 5.667, 18.031], [3.177, 4.257, 23.285], [4.93, 1.593, 22.192], [8.148, 4.237, 19.227], [5.284, 6.998, 15.836], [6.682, 9.51, 23.297], [3.471, 2.4, 17.554], [1.43, 1.592, 22.185], [4.708, 5.829, 18.304], [1.434, 8.218, 23.662], [8.43, 2.969, 23.657], [10.176, 2.998, 21.7], [9.499, 2.87, 16.222], [5.176, 2.528, 16.444], [10.171, 8.224, 19.583], [10.0, 7.266, 17.807], [6.679, 3.001, 21.706], [6.681, 0.478, 21.907], [8.433, 8.219, 23.67], [6.148, 9.454, 18.09], [0.997, 2.026, 16.976], [6.679, 4.258, 23.29], [6.723, 3.046, 19.666], [3.012, 8.39, 19.525], [8.578, 6.839, 19.982], [8.436, 0.161, 23.718], [6.656, 5.434, 15.455], [1.78, 1.919, 19.862], [6.395, 2.005, 17.888], [5.096, 4.412, 19.661], [6.096, 0.839, 15.461], [3.19, 8.251, 21.711], [3.345, 7.314, 17.84], [8.432, 6.846, 22.199], [1.438, 7.239, 20.074], [9.071, 6.671, 12.961], [5.237, 1.622, 12.772], [9.124, 4.433, 13.024], [4.086, 9.41, 15.643], [6.068, 8.813, 16.224], [1.125, 8.521, 15.784], [10.386, 4.43, 17.44], [7.217, 6.249, 13.624], [6.314, 9.188, 14.164], [7.85, 7.995, 11.653], [2.918, 7.605, 15.835], [7.91, 4.084, 16.394], [5.748, 3.683, 14.505], [8.214, 6.569, 16.088], [8.069, -0.04, 14.37], [6.82, 8.04, 19.569], [5.999, 7.713, 12.693], [3.945, 3.9, 12.462], [1.852, 0.75, 18.26], [3.8, 2.053, 14.652], [4.694, 0.114, 14.174]]}, "run_times": ["melt and quench of 2 cells with the learned potential PET-MAD, 64 runs (166 atoms): 2,500 to 6,075 s each on 4 vCPUs (AMD EPYC, Intel Xeon).", "r²SCAN relaxation, 127 runs (166 atoms): 131 to 1,155 s each on 16 vCPUs (AMD EPYC, Intel Xeon).", "HSE06 single point, 4 runs (166 atoms): 437 to 1,219 s each on 16 vCPUs (AMD EPYC, Intel Xeon)."]}